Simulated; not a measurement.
{"series": "Capture at the levels of C_i–C_i in diamond", "what_changes": "the charge", "about": "These values are gathered from the members' own records, and the series may have further members that aren't given here. A pair of members is compared in the methods that have both. The methods disagree on it if two put it in opposite orders, each by more than any stated margin, and it's otherwise too close to tell if one is within that margin. Signs are counted likewise. A percentage is null where the mean size is within the margin. Agreement between methods doesn't show that they're right.", "quantities": [{"quantity": "the level above the valence band, in eV", "methods_and_checks": ["DFT, in supercells of 120 to 224 sites, with the screened hybrid HSE06, r²SCAN with 1/ε∞ of exact exchange (DD-r²SCAN), the middle-range hybrid HISS and plain r²SCAN. Each has its own band edges and its own curves, along the line between the two charges' minima. A small v is a vacancy. HSE06's levels passed their lab check, missing 55 measured ones, mostly in Si, Ge and GaN, by 0.13 eV on average (10% of the gap), while HISS's and r²SCAN's failed it. HSE06's differences within a host missed by 0.14 eV, nearly their own mean size, its only three in oxides were about 0.4 eV too shallow, and no gate oxide or silicon nitride was checked."], "members": [{"member": "(+1/0)", "note": "Its own record has further notes. It's outside the gap in r²SCAN.", "HSE06": 0.35, "DD-r²SCAN": 0.54, "HISS": 0.65, "r²SCAN": -0.02}, {"member": "(0/-1)", "note": "Its own record has further notes.", "HSE06": 4.79, "DD-r²SCAN": 4.8, "HISS": 5.23, "r²SCAN": 4.08}], "agreement": {"margin": 0.03, "all methods": {"on_each_member's_sign": {"agree": 1, "disagree": 0, "too_close_to_tell": 1}, "on_each_pair's_order": {"agree": 1, "disagree": 0}}, "DD-r²SCAN against HSE06": {"on_each_member's_sign": {"agree": 2, "disagree": 0}, "on_each_pair's_order": {"agree": 1, "disagree": 0}, "mean_difference": 0.1, "mean_absolute_difference_as_percent_of_the_mean_size": 3.9, "mean_absolute_difference_in_changes_between_members_as_percent_of_their_mean_size": 4.1}, "HISS against HSE06": {"on_each_member's_sign": {"agree": 2, "disagree": 0}, "on_each_pair's_order": {"agree": 1, "disagree": 0}, "mean_difference": 0.37, "mean_absolute_difference_as_percent_of_the_mean_size": 14.4, "mean_absolute_difference_in_changes_between_members_as_percent_of_their_mean_size": 3.2}, "r²SCAN against HSE06": {"on_each_member's_sign": {"agree": 1, "disagree": 0, "too_close_to_tell": 1}, "on_each_pair's_order": {"agree": 1, "disagree": 0}, "mean_difference": -0.54, "mean_absolute_difference_as_percent_of_the_mean_size": 21.0, "mean_absolute_difference_in_changes_between_members_as_percent_of_their_mean_size": 7.7}}}, {"quantity": "the mean of the two charges' relaxation energies, in eV", "methods_and_checks": ["DFT, in supercells of 120 to 224 sites, with the screened hybrid HSE06, r²SCAN with 1/ε∞ of exact exchange (DD-r²SCAN), the middle-range hybrid HISS and plain r²SCAN. Each has its own band edges and its own curves, along the line between the two charges' minima. A small v is a vacancy. These missed their lab check: 20 in HSE06, mostly in GaN, were too large by 0.17 eV on average (53% of their mean), as an offset and not a factor, though changes within a host were good to 28%."], "members": [{"member": "(+1/0)", "note": "Its own record has further notes.", "HSE06": 0.19, "DD-r²SCAN": 0.2, "HISS": 0.22, "r²SCAN": 0.17}, {"member": "(0/-1)", "note": "Its own record has further notes. r²SCAN's rests on an extended curve.", "HSE06": 0.77, "DD-r²SCAN": 0.79, "HISS": 0.91, "r²SCAN": 0.67}], "agreement": {"margin": 0.03, "all methods": {"on_each_member's_sign": {"agree": 2, "disagree": 0}, "on_each_pair's_order": {"agree": 1, "disagree": 0}}, "DD-r²SCAN against HSE06": {"on_each_member's_sign": {"agree": 2, "disagree": 0}, "on_each_pair's_order": {"agree": 1, "disagree": 0}, "mean_difference": 0.015, "mean_absolute_difference_as_percent_of_the_mean_size": 3.1, "mean_absolute_difference_in_changes_between_members_as_percent_of_their_mean_size": 1.7}, "HISS against HSE06": {"on_each_member's_sign": {"agree": 2, "disagree": 0}, "on_each_pair's_order": {"agree": 1, "disagree": 0}, "mean_difference": 0.085, "mean_absolute_difference_as_percent_of_the_mean_size": 17.7, "mean_absolute_difference_in_changes_between_members_as_percent_of_their_mean_size": 19.0}, "r²SCAN against HSE06": {"on_each_member's_sign": {"agree": 2, "disagree": 0}, "on_each_pair's_order": {"agree": 1, "disagree": 0}, "mean_difference": -0.06, "mean_absolute_difference_as_percent_of_the_mean_size": 12.5, "mean_absolute_difference_in_changes_between_members_as_percent_of_their_mean_size": 13.8}}}]}